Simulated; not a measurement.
{"formula": "Zr6SnBi", "space_group": "Amm2", "property": "plasma frequency and Fermi velocity", "method": {"name": "r²SCAN", "program": "The DFT code and BoltzTraP2 26.3.1", "known_error": "In our tests on 28 metals, its plasma frequencies missed the measured ones by 13% in the median and were mostly too high, most of all in the magnets Fe and FeSn, at 1.7 and 2.6 times the measured."}, "notes": ["BoltzTraP2 interpolated the bands from 1332 irreducible k-points. The sums over the Fermi surface are at 300 K, without spin–orbit coupling. The plasma frequency is Drude's, unscreened. All electrons are taken to have one mean free path λ, which isn't calculated. Correlations that make electrons heavier are left out."], "structure": {"cell": {"a": 5.195, "b": 6.757, "c": 10.341}, "sites": [["Zr", "2a", 0, 0, 0], ["Zr", "2b", 0.5, 0, 0.2589], ["Zr", "4d", 0, 0.2305, 0.7269], ["Zr", "4e", 0.5, 0.2275, 0.5315], ["Sn", "2a", 0, 0, 0.4613], ["Bi", "2b", 0.5, 0, 0.7978]], "relaxed_in": "r²SCAN", "starting_structure": "a calculated one from the Alexandria database"}, "values": {"plasma_frequency_eV": 2.88, "rms_fermi_velocity_1e5_m_per_s": 3.32, "resistivity_times_mean_free_path_1e-16_ohm_m2": 20.7, "lowest_plasma_frequency_eV": 2.33, "highest_plasma_frequency_eV": 3.19, "resistivity_times_mean_free_path_along_best_axis_1e-16_ohm_m2": 18.1, "resistivity_times_mean_free_path_along_worst_axis_1e-16_ohm_m2": 28.6}, "ground_state": {"method": "r²SCAN", "program": "dft", "energy_above_hull_meV_per_atom": 36, "magnetic_order": "none"}, "notes_on_the_results": {"notes": ["The plasma frequency is 3.19 eV along c, 3.04 along b and 2.33 along a, with a root mean square of 2.88. On their own k-mesh, these sums have 0.65 states per eV and atom at the Fermi level.", "The resistivity times λ is 18.1 × 10⁻¹⁶ Ω m² along b, 18.4 along c and 28.6 along a, with a harmonic mean of 20.7."]}, "run_times": {"this_property": ["r²SCAN single point with band energies (8 atoms, 240 k-points, bands at 80 k-points): 32 s on 4 vCPUs (AMD EPYC).", "r²SCAN single point with band energies, 6 runs (8 atoms, 240 k-points): from 17 s (bands at 218 k-points) to 45 s (bands at 1,332 k-points) on 16 vCPUs (AMD EPYC), summing to 2.6 min.", "BoltzTraP2, band interpolation and Boltzmann transport, 4 runs (8 atoms): from 3 s (7 bands, 80 irreducible k-points) to 15 s (8 bands, 1,332 irreducible k-points) on 4 vCPUs (AMD EPYC), summing to 26 s.", "Together these used 46 vCPU-minutes."]}}